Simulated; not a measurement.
{"formula": "C18H19NO2", "space_group": "P-1", "property": "electric field gradients and quadrupole couplings", "method": {"name": "r²SCAN+rVV10", "program": "dft", "known_error": "In our tests on 74 crystals, 83 quadrupole couplings of various elements lay typically 10% from the measured ones, and within 25% four times in five, though small ones can be far off."}, "notes": ["The gradients are for atoms at rest. Vzz is the tensor's principal value of largest size. A coupling is the size of eQVzz/h, for the isotope's tabulated quadrupole moment Q (Stone, IAEA, INDC(NDS)-0833, 2021). A site's number counts its element's sites in the structure's order.", "Our tests had no ²H, and no ¹⁴N in a molecule. Where water or a CH₃, NH₃ or NH₄ group turns, a measured coupling is an average, and can be far smaller.", "The remaining notes are on the crystal's structure and ground state.", "In a crystal of molecules, the gap in r²SCAN+rVV10 was typically 35 to 45% narrower than by G₀W₀ in our tests."], "caution": "Some of these results are doubtful; see the notes after them.", "structure": {"cell": {"a": 7.811, "b": 8.568, "c": 11.408, "alpha": 74.74, "beta": 77.29, "gamma": 89.54}, "sites": [["C", "2i", 0.0317, 0.2827, 0.1137], ["C", "2i", 0.0206, 0.7433, 0.4874], ["C", "2i", 0.04, 0.1176, 0.1235], ["C", "2i", 0.0998, 0.6235, 0.562], ["C", "2i", 0.1125, 0.9832, 0.8302], ["C", "2i", 0.1132, 0.8902, 0.4231], ["C", "2i", 0.1286, 0.6528, 0.8496], ["C", "2i", 0.1959, 0.71, 0.1412], ["C", "2i", 0.2696, 0.6509, 0.575], ["C", "2i", 0.2725, 0.919, 0.7934], ["C", "2i", 0.2814, 0.7536, 0.8019], ["C", "2i", 0.2839, 0.9166, 0.4335], ["C", "2i", 0.3534, 0.516, 0.6496], ["C", "2i", 0.3623, 0.798, 0.5099], ["C", "2i", 0.375, 0.6377, 0.1399], ["C", "2i", 0.3752, 0.5395, 0.2725], ["C", "2i", 0.4569, 0.6895, 0.7666], ["C", "2i", 0.4784, 0.2298, 0.9101], ["H", "2i", 0.0314, 0.5075, 0.6117], ["H", "2i", 0.0527, 0.9844, 0.3644], ["H", "2i", 0.112, 0.2776, 0.5221], ["H", "2i", 0.1071, 0.1121, 0.8214], ["H", "2i", 0.0903, 0.6158, 0.1686], ["H", "2i", 0.1509, 0.3603, 0.0791], ["H", "2i", 0.1353, 0.5238, 0.8589], ["H", "2i", 0.1657, 0.0678, 0.0959], ["H", "2i", 0.17, 0.7827, 0.2084], ["H", "2i", 0.1906, 0.788, 0.0497], ["H", "2i", 0.2612, 0.4536, 0.3084], ["H", "2i", 0.3546, 0.0304, 0.3806], ["H", "2i", 0.3505, 0.2778, 0.9009], ["H", "2i", 0.3912, 0.9968, 0.7565], ["H", "2i", 0.3702, 0.6202, 0.3326], ["H", "2i", 0.393, 0.5549, 0.0798], ["H", "2i", 0.4711, 0.171, 1.0085], ["H", "2i", 0.4969, 0.8172, 0.5158], ["H", "2i", 0.5029, 0.1384, 0.858], ["O", "2i", 0.3333, 0.3765, 0.6457], ["O", "2i", 0.4128, 0.2553, 0.212], ["N", "2i", 0.4689, 0.556, 0.7171]], "relaxed_in": "r²SCAN+rVV10", "starting_structure": "a measured one from the Crystallography Open Database"}, "values": {"sites": {"C1": {"Vzz_1e21_V_per_m2": 3.03, "asymmetry": 0.08}, "C2": {"Vzz_1e21_V_per_m2": 3.07, "asymmetry": 0.06}, "C3": {"Vzz_1e21_V_per_m2": 3.39, "asymmetry": 0.05}, "C4": {"Vzz_1e21_V_per_m2": 3.14, "asymmetry": 0.14}, "C5": {"Vzz_1e21_V_per_m2": 3.14, "asymmetry": 0.05}, "C6": {"Vzz_1e21_V_per_m2": 3.53, "asymmetry": 0.03}, "C7": {"Vzz_1e21_V_per_m2": 2.89, "asymmetry": 0.2}, "C8": {"Vzz_1e21_V_per_m2": 0.49, "asymmetry": 0.64}, "C9": {"Vzz_1e21_V_per_m2": 2.0, "asymmetry": 0.77}, "C10": {"Vzz_1e21_V_per_m2": 3.2, "asymmetry": 0.14}, "C11": {"Vzz_1e21_V_per_m2": 2.1, "asymmetry": 0.72}, "C12": {"Vzz_1e21_V_per_m2": 3.07, "asymmetry": 0.04}, "C13": {"Vzz_1e21_V_per_m2": 3.45, "asymmetry": 0.78}, "C14": {"Vzz_1e21_V_per_m2": 3.02, "asymmetry": 0.19}, "C15": {"Vzz_1e21_V_per_m2": -0.46, "asymmetry": 0.9}, "C16": {"Vzz_1e21_V_per_m2": 3.7, "asymmetry": 0.24}, "C17": {"Vzz_1e21_V_per_m2": 3.4, "asymmetry": 0.72}, "C18": {"Vzz_1e21_V_per_m2": 0.51, "asymmetry": 0.79}, "H1": {"Vzz_1e21_V_per_m2": 2.86, "asymmetry": 0.05, "isotope": "2H", "quadrupole_coupling_size_MHz": 0.198, "highest_NQR_line_MHz": 0.151}, "H2": {"Vzz_1e21_V_per_m2": 2.85, "asymmetry": 0.05, "isotope": "2H", "quadrupole_coupling_size_MHz": 0.197, "highest_NQR_line_MHz": 0.15}, "H3": {"Vzz_1e21_V_per_m2": 2.8, "asymmetry": 0.06, "isotope": "2H", "quadrupole_coupling_size_MHz": 0.194, "highest_NQR_line_MHz": 0.148}, "H4": {"Vzz_1e21_V_per_m2": 2.87, "asymmetry": 0.05, "isotope": "2H", "quadrupole_coupling_size_MHz": 0.198, "highest_NQR_line_MHz": 0.151}, "H5": {"Vzz_1e21_V_per_m2": 2.83, "asymmetry": 0.02, "isotope": "2H", "quadrupole_coupling_size_MHz": 0.196, "highest_NQR_line_MHz": 0.148}, "H6": {"Vzz_1e21_V_per_m2": 2.88, "asymmetry": 0.06, "isotope": "2H", "quadrupole_coupling_size_MHz": 0.199, "highest_NQR_line_MHz": 0.152}, "H7": {"Vzz_1e21_V_per_m2": 2.86, "asymmetry": 0.06, "isotope": "2H", "quadrupole_coupling_size_MHz": 0.198, "highest_NQR_line_MHz": 0.151}, "H8": {"Vzz_1e21_V_per_m2": 2.87, "asymmetry": 0.05, "isotope": "2H", "quadrupole_coupling_size_MHz": 0.199, "highest_NQR_line_MHz": 0.152}, "H9": {"Vzz_1e21_V_per_m2": 2.75, "asymmetry": 0.03, "isotope": "2H", "quadrupole_coupling_size_MHz": 0.19, "highest_NQR_line_MHz": 0.144}, "H10": {"Vzz_1e21_V_per_m2": 2.8, "asymmetry": 0.02, "isotope": "2H", "quadrupole_coupling_size_MHz": 0.193, "highest_NQR_line_MHz": 0.146}, "H11": {"Vzz_1e21_V_per_m2": 2.71, "asymmetry": 0.08, "isotope": "2H", "quadrupole_coupling_size_MHz": 0.187, "highest_NQR_line_MHz": 0.144}, "H12": {"Vzz_1e21_V_per_m2": 2.87, "asymmetry": 0.05, "isotope": "2H", "quadrupole_coupling_size_MHz": 0.198, "highest_NQR_line_MHz": 0.151}, "H13": {"Vzz_1e21_V_per_m2": 2.82, "asymmetry": 0.03, "isotope": "2H", "quadrupole_coupling_size_MHz": 0.195, "highest_NQR_line_MHz": 0.148}, "H14": {"Vzz_1e21_V_per_m2": 2.88, "asymmetry": 0.05, "isotope": "2H", "quadrupole_coupling_size_MHz": 0.199, "highest_NQR_line_MHz": 0.152}, "H15": {"Vzz_1e21_V_per_m2": 2.69, "asymmetry": 0.08, "isotope": "2H", "quadrupole_coupling_size_MHz": 0.186, "highest_NQR_line_MHz": 0.143}, "H16": {"Vzz_1e21_V_per_m2": 2.68, "asymmetry": 0.01, "isotope": "2H", "quadrupole_coupling_size_MHz": 0.185, "highest_NQR_line_MHz": 0.139}, "H17": {"Vzz_1e21_V_per_m2": 2.76, "asymmetry": 0.03, "isotope": "2H", "quadrupole_coupling_size_MHz": 0.191, "highest_NQR_line_MHz": 0.145}, "H18": {"Vzz_1e21_V_per_m2": 2.87, "asymmetry": 0.07, "isotope": "2H", "quadrupole_coupling_size_MHz": 0.198, "highest_NQR_line_MHz": 0.152}, "H19": {"Vzz_1e21_V_per_m2": 2.81, "asymmetry": 0.03, "isotope": "2H", "quadrupole_coupling_size_MHz": 0.194, "highest_NQR_line_MHz": 0.147}, "O1": {"Vzz_1e21_V_per_m2": -16.5, "asymmetry": 0.12, "isotope": "17O", "quadrupole_coupling_size_MHz": 10.2, "highest_NQR_line_MHz": 3.05}, "O2": {"Vzz_1e21_V_per_m2": -16.4, "asymmetry": 0.09, "isotope": "17O", "quadrupole_coupling_size_MHz": 10.1, "highest_NQR_line_MHz": 3.03}, "N": {"Vzz_1e21_V_per_m2": -7.61, "asymmetry": 0.02, "Vzz_axis": "at 86° to its shortest bond (to C)", "isotope": "14N", "quadrupole_coupling_size_MHz": 3.76, "highest_NQR_line_MHz": 2.84}}}, "ground_state": {"method": "r²SCAN+rVV10", "program": "dft", "energy_above_hull_meV_per_atom": 152, "magnetic_order": "none"}, "notes_on_the_results": {"notes": ["By Löwdin's projections, N's p orbital along the axis of Vzz holds 1.56 electrons, and the two across it 1.19 each on average. These counts move charge from anions to cations, so they compare only between sites with like neighbours, and to about 0.03 electron. In our tests such counts followed large changes of a gradient, but not always those of about 10%.", "Where the asymmetry is near 1, Vzz's sign and axis say little.", "The remaining notes are on the crystal's structure and ground state.", "Its volume ends 6% smaller than in the measured structure from which it began. The calculation leaves out thermal and zero-point expansion."]}, "run_times": {"this_property": ["r²SCAN+rVV10 single point with electric field gradients (80 atoms, 72 k-points): 51 s on 16 vCPUs (Intel Xeon).", "r²SCAN+rVV10 single point (80 atoms, 72 k-points): 41 s on 16 vCPUs (AMD EPYC).", "Together these used 25 vCPU-minutes."]}}